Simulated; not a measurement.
{"formula": "Sr3MgBr8", "space_group": "C222", "property": "spin–orbit splittings at the band edges", "method": {"name": "r²SCAN with spin–orbit coupling", "program": "dft", "known_error": "In our tests on 11 semiconductors with no atom heavier than tellurium, r²SCAN's split-off energies were typically 5% under the measured ones (in Carrier and Wei, arXiv:cond-mat/0403409), while its gaps are usually too narrow, and its spin splittings have had only one test against measurement (Sakano et al., arXiv:1205.3005)."}, "notes": ["The bands, and so the gap, were made self-consistent with spin–orbit coupling, with no atom moved.", "Coordinates of k are in the reciprocal axes of the conventional cell.", "The remaining notes are on the crystal's structure and ground state.", "The gap of a halide in r²SCAN+rVV10 is typically 25 to 35% too narrow, by our tests."], "structure": {"cell": {"a": 8.418, "b": 12.415, "c": 8.513}, "sites": [["Sr", "2a", 0, 0, 0], ["Sr", "4k", 0.25, 0.25, 0.7437], ["Mg", "2d", 0, 0, 0.5], ["Br", "4g", 0, 0.2442, 0], ["Br", "4h", 0, 0.2151, 0.5], ["Br", "8l", 0.2309, 0.0051, 0.725]], "relaxed_in": "r²SCAN+rVV10", "starting_structure": "a calculated one from the Alexandria database"}, "values": {"r²SCAN_gap_without_the_coupling_eV": 5.1, "r²SCAN_gap_with_the_coupling_eV": 5.06, "valence_top_at": "near k = (0, 0, 0.08)", "conduction_bottom_at": "Γ", "valence_spin_splitting_meV": 13, "valence_spin_splitting_coefficient_α_eV_Å": 0.1, "conduction_spin_splitting_meV": 0, "conduction_spin_splitting_coefficient_α_eV_Å": "under 0.05"}, "ground_state": {"method": "r²SCAN+rVV10", "program": "dft", "energy_above_hull_meV_per_atom": 84, "magnetic_order": "none"}, "notes_on_the_results": {"notes": ["Without the coupling, neither edge is a threefold level that lies clear of the other bands, so no split-off energy is given.", "Spins at the valence edge: the band's two branches lie 13 meV apart. The edge lies 0.061 Å⁻¹ from Γ, where time reversal makes them meet, and 3.4 meV higher than the band there. Near Γ they part by 2αk, with a linear coefficient α of 0.10 eV Å along [0 0 1], 0.06 along [1 0 0], and next to nothing at right angles to both. The spins point towards the point or away from it, in a radial pattern, one way where k lies along [1 0 0] and the other way where it lies across that. Their component along any one axis makes up at most 77% of their squared length, with each direction of k weighted by its splitting squared. But the spin–orbit field that splits the branches keeps less to one axis than the spins do, since they follow it more fully along some axes than along others. The field's share, which is the largest α² over the sum of α² along α's three principal axes, is 73%, and counts as the overall share. Rashba's pattern makes up 0% of the spins' squared length, with the same weights.", "Spins at the conduction edge: the band's two branches lie within 1 meV of each other. Near Γ they have no splitting that is linear in k, or one with a coefficient under 0.05 eV Å."]}, "run_times": {"this_property": ["r²SCAN single point, 2 runs (12 atoms): 19 s (90 k-points) and 22 s (3×3×3 k-mesh) on 4 vCPUs (Intel Xeon).", "r²SCAN single point with band energies, 2 runs (12 atoms, 3×3×3 k-mesh): 9 s (bands at 4 k-points) and 24 s (bands at 32 k-points) on 4 vCPUs (Intel Xeon).", "r²SCAN+SOC single point with band energies (12 atoms, 3×3×3 k-mesh, with a search for the band edges over many further k-points): 29 s on 16 vCPUs (AMD EPYC).", "Together these used 13 vCPU-minutes."]}}